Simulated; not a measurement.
{"formula": "Ca5Ge2As2", "space_group": "Cmce", "property": "electric field gradients and quadrupole couplings", "method": {"name": "r²SCAN+rVV10", "program": "dft", "known_error": "In our tests on 74 crystals, none a known magnet or with a U, 83 quadrupole couplings lay typically 10% from the measured ones, but small ones can be far off, and in four salts with nearly degenerate d orbitals Fe's Mössbauer splittings were mostly 1.6 to 3 times too large."}, "notes": ["The gradients are for atoms at rest. Vzz is the tensor's principal value of largest size. A coupling is the size of eQVzz/h, for the isotope's tabulated quadrupole moment Q (Stone, IAEA, INDC(NDS)-0833, 2021). A site's number counts its element's sites in the structure's order.", "The gradients are those of the magnetic state, whose order, uneven filling of the orbitals or slight distortion can give a site a gradient or an asymmetry that the structure's symmetry forbids. Where it makes a site's atoms differ, the largest is given. An NQR line leaves out the hyperfine field of that order, which would split it.", "The remaining notes are on the crystal's structure and ground state.", "r²SCAN+rVV10 can choose the wrong magnetic order, or give one to a crystal that really has none."], "caution": "The crystal's structure or ground state is in some doubt; see the notes after the results.", "structure": {"cell": {"a": 15.318, "b": 7.769, "c": 7.788}, "sites": [["Ca", "4a", 0, 0, 0], ["Ca", "16g", 0.1469, 0.1728, 0.3319], ["Ge", "8f", 0, 0.1094, 0.6103], ["As", "8d", 0.1962, 0, 0]], "relaxed_in": "r²SCAN+rVV10", "starting_structure": "a calculated one from the Alexandria database"}, "values": {"sites": {"Ca1": {"Vzz_1e21_V_per_m2": -2.64, "asymmetry": 0.02, "isotope": "43Ca", "quadrupole_coupling_size_MHz": 2.61, "highest_NQR_line_MHz": 0.559}, "Ca2": {"Vzz_1e21_V_per_m2": -2.49, "asymmetry": 0.36, "isotope": "43Ca", "quadrupole_coupling_size_MHz": 2.46, "highest_NQR_line_MHz": 0.521}, "Ge": {"Vzz_1e21_V_per_m2": 0.56, "asymmetry": 0.37, "isotope": "73Ge", "quadrupole_coupling_size_MHz": 2.66, "highest_NQR_line_MHz": 0.438}, "As": {"Vzz_1e21_V_per_m2": 1.48, "asymmetry": 0.51, "Vzz_axis": "along a (towards a neighbouring Ca)", "isotope": "75As", "quadrupole_coupling_size_MHz": 11.1, "highest_NQR_line_MHz": 5.81}}}, "ground_state": {"method": "r²SCAN+rVV10", "program": "dft", "energy_above_hull_meV_per_atom": 57, "magnetic_order": "antiferromagnetic"}, "notes_on_the_results": {"notes": ["By Löwdin's projections, As's p orbital along the axis of Vzz holds 1.41 electrons, and the two across it 1.42 each on average. These counts move charge from anions to cations, so they compare only between sites with like neighbours, and to about 0.03 electron. In our tests an imbalance of under 0.2 electron followed the gradient poorly.", "The remaining notes are on the crystal's structure and ground state.", "In r²SCAN+rVV10, a gap as narrow as this crystal's is often half the real one, or less."]}, "run_times": {"this_property": ["r²SCAN+rVV10 single point with electric field gradients (36 atoms, 150 k-points, spin-polarised): 2.1 min on 16 vCPUs (AMD EPYC).", "r²SCAN+rVV10 single point (36 atoms, 150 k-points, spin-polarised): 2.8 min on 16 vCPUs (AMD EPYC).", "Together these used 78 vCPU-minutes."]}}